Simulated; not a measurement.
{"formula": "FeO(OH)", "space_group": "Pmn2_1", "property": "magnetic ordering temperature, exchange couplings and magnons", "method": {"name": "r²SCAN+U (U = 2.5 eV on Fe) fit to collinear orders' energies, with a classical Monte Carlo", "program": "The DFT code and UppASD 6.0.2", "known_error": "On oxides and fluorides with a U it was mostly too low, and came within a quarter of the measured ordering temperature for 7 of 9 in our first test but only 1 of 11 in a second, where it gave 0.1 to 2 times the measured one, and it was far too high for a ferromagnetic iodide."}, "notes": ["The couplings are from the energies of collinear orders, with the relaxed crystal held. 32 runs were made, in cells of up to 32 atoms. The k-meshes have 36 to 144 points.", "The magnons are from linear spin-wave theory without anisotropy.", "The Curie–Weiss temperature is much rougher than an ordering temperature, and can have the wrong sign where couplings compete.", "A coupling's neighbours are the number of such pairs that an atom of its first site has, on average.", "With the same couplings, quantum spins S would have mean-field and Curie–Weiss temperatures (S + 1)/S times as large as these classical ones.", "With a U the couplings and magnons may still be too strong. Classical spins order too low, which can hide that in the temperature.", "The remaining notes are on the crystal's structure and ground state.", "The measured crystal that matches it was made under high pressure, and may be only metastable at normal pressure.", "A real form can lie above another if it is made at high pressure or temperature. DFT can also misrank two forms, as r²SCAN puts rutile above anatase, and hcp Co above bcc.", "In our tests on oxides, the gap in r²SCAN with a U missed measured ones by 0.5 eV on average, and was about as often too wide as too narrow.", "r²SCAN+U can choose the wrong magnetic order, or give one to a crystal that really has none."], "structure": {"cell": {"a": 3.011, "b": 4.457, "c": 4.967}, "sites": [["Fe", "2a", 0, 0.2197, 0], ["O", "2a", 0, 0.0068, 0.3399], ["O", "2a", 0, 0.4955, 0.6447], ["H", "2a", 0, 0.3199, 0.5202]], "relaxed_in": "r²SCAN+U (U = 2.5 eV on Fe)", "starting_structure": "a measured one from the Crystallography Open Database"}, "values": {"neel_temperature_K": 490, "mean_field_temperature_K": 717, "curie_weiss_temperature_K": -863, "model_keeps_the_order": true, "magnon_bandwidth_meV": 77, "fastest_magnon_speed_km_per_s": 28, "slowest_magnon_speed_km_per_s": 14, "mean_spins_with_what_they_induce_μB": {"Fe": 5.0}, "chief_couplings": [{"pair": "Fe–Fe", "distance_Å": 3.01, "neighbours": 2, "spins": "parallel", "J_meV": -3.4}, {"pair": "Fe–Fe", "distance_Å": 3.5, "neighbours": 4, "spins": "opposed", "J_meV": -39.8}, {"pair": "Fe–Fe", "distance_Å": 3.83, "neighbours": 4, "spins": "opposed", "J_meV": -11.0}, {"pair": "Fe–Fe", "distance_Å": 4.46, "neighbours": 2, "spins": "parallel", "J_meV": -0.44}, {"pair": "Fe–Fe", "distance_Å": 5.38, "neighbours": 4, "spins": "parallel", "J_meV": -0.26}, {"pair": "Fe–Fe", "distance_Å": 5.51, "neighbours": 4, "spins": "opposed", "J_meV": 0.09}, {"pair": "Fe–Fe", "distance_Å": 5.73, "neighbours": 4, "spins": "opposed", "J_meV": -0.18}, {"pair": "Fe–Fe", "distance_Å": 5.81, "neighbours": 4, "spins": "parallel", "J_meV": -0.9}, {"pair": "Fe–Fe", "distance_Å": 6.02, "neighbours": 2, "spins": "parallel", "J_meV": -1.0}, {"pair": "Fe–Fe", "distance_Å": 6.67, "neighbours": 2, "spins": "parallel", "J_meV": -1.2}, {"pair": "Fe–Fe", "distance_Å": 6.67, "neighbours": 2, "spins": "parallel", "J_meV": -0.23}, {"pair": "Fe–Fe", "distance_Å": 7.04, "neighbours": 4, "spins": "opposed", "J_meV": -0.11}, {"pair": "Fe–Fe", "distance_Å": 7.32, "neighbours": 4, "spins": "parallel", "J_meV": -0.21}, {"pair": "Fe–Fe", "distance_Å": 7.32, "neighbours": 4, "spins": "parallel", "J_meV": -0.12}, {"pair": "Fe–Fe", "distance_Å": 7.49, "neighbours": 4, "spins": "parallel", "J_meV": -0.03}]}, "measured": ["Measured on FeOOH (β, I4/m): Curie-Weiss temperature -640 K.", "Measured on FeOOH (goethite, α, orthorhombic): Néel temperature 120 °C, or 393 K.", "Measured on FeOOH (goethite, Pnma): Néel temperature 400 K (approximate value).", "Measured on FeOOH (goethite, Pnma): Néel temperature 403 K."], "ground_state": {"method": "r²SCAN+U", "program": "dft", "energy_above_hull_meV_per_atom": 6, "magnetic_order": "antiferromagnetic"}, "notes_on_the_results": {"notes": ["They are fitted to E = −Σ J e·e over pairs of unit vectors, so a positive J favours parallel spins. There are 16 couplings, out to 7.5 Å, which take in those of longer bonds. Of the couplings, 1 is too small to tell from none, and taken as none. The fit misses the energies by 0.07 meV per spin, where those energies span 200 meV per spin.", "All of one atom's couplings add up to: Fe +185 meV. In such a sum each counts as positive where it favours this order. In the model, parallel spins lie 204 meV per spin above this order, with the structure held.", "In the model this order is stable against every small turn, so no spiral, canting or other order lies lower.", "The remaining notes are on the crystal's structure and ground state.", "The crystal lies 6 meV per atom above another structure of this formula, a measured one (COD 2211652) in space group Pnma."]}, "run_times": {"this_property": ["r²SCAN+U single point, 20 runs (spin-polarised): from 8 s (8 atoms, 144 k-points) to 25 s (32 atoms, 36 k-points) on 4 vCPUs (AMD EPYC), summing to 4.7 min.", "r²SCAN+U single point, 12 runs (32 atoms, spin-polarised): from 10 s (36 k-points) to 14 s (40 k-points) on 16 vCPUs (AMD EPYC), summing to 2.5 min.", "UppASD, classical Heisenberg Monte Carlo temperature scan with the model's ground state and spin waves (2 spins and 50 couplings per cell, supercells of some thousands of spins): 16 s on 16 vCPUs (Intel Xeon).", "Together these used 63 vCPU-minutes."]}}